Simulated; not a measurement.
{"formula": "KReF6", "space_group": "R-3m", "property": "refractive index and optical absorption", "method": {"name": "r²SCAN by independent particles, moved to HSE06's gap, without excitons, local fields, phonons or spin–orbit coupling", "program": "dft", "known_error": "We have no test on magnets, and in our tests on 54 other crystals with direct gaps over 1.2 eV, it missed the refractive index measured below the gap by 3% on average."}, "notes": ["Spin–orbit coupling, which is left out, may change the gap and this spectrum.", "The onsets share the error of HSE06's gap. In our one test on a magnet of a 4d or 5d metal HSE06's gap was about 2 eV wider than the measured one, and in 44 magnetic insulators of 3d metals it missed by 0.7 eV on average.", "Coordinates of k are in the reciprocal axes of the conventional cell.", "The remaining notes are on the crystal's structure and ground state.", "The magnetic orders were compared without spin–orbit coupling, which is strong on Re, and can change which is lowest.", "r²SCAN can choose the wrong magnetic order, or give one to a crystal that really has none."], "caution": "Some of these results are doubtful; see the notes after them.", "structure": {"cell": {"a": 7.534, "c": 7.429}, "sites": [["K", "3a", 0, 0, 0], ["Re", "3b", 0, 0, 0.5], ["F", "18h", 0.1161, 0.8839, 0.6523]], "relaxed_in": "r²SCAN", "starting_structure": "a calculated one from the Alexandria database"}, "values": {"refractive_index_at_long_wavelengths": 1.57, "electronic_permittivity": 2.46, "refractive_index_at_589_nm": 1.49, "refractive_index_at_589_nm_by_polarisation": {"across c": 1.47, "along c": 1.52}, "birefringence_at_long_wavelengths": 0.032, "birefringence_at_589_nm": 0.223, "abbe_number": null, "onset_of_direct_absorption_at_1_per_μm_eV": 1.96, "onset_above_band_gap_eV": 0.17, "onset_of_direct_absorption_at_10_per_μm_eV": 6.23, "direct_absorption_at_589_nm_per_μm": 3.5, "efficiency_of_an_ideal_solar_cell_0.5_μm_thick_by_direct_absorption_percent": 7.1}, "ground_state": {"method": "r²SCAN", "program": "dft", "energy_above_hull_meV_per_atom": 0, "magnetic_order": "ferromagnetic", "kind_of_order_is_decided_in_this_method": false}, "notes_on_the_results": {"notes": ["Every transition is moved up by 1.49 eV, which makes the least direct gap 1.79 eV, as in HSE06. That is also its band gap.", "The transition across r²SCAN's least direct gap, at the zone-boundary point k = (0.5, 0.5, 0), is forbidden or nearly so: its Kane energy 2|p|²/m is under 0.01 eV. No transition at that point up to 3.0 eV higher has a mean Kane energy of 1 eV.", "Some polarisation reaches 1 per μm at 1.94 eV, and at 2.03 eV all of them do, a spread of 0.09 eV. By axis, it is first reached at 1.95 eV across c and 1.96 eV along c.", "Up to 9 eV, the mean ε₂, smoothed by 0.1 eV, has peaks of 0.35 at 2.1 eV, 2.0 at 6.9 eV, 2.3 at 7.6 eV and 3.0 at 8.1 eV.", "Light of 589 nm lies above the direct gap, so the index there is the real part of a complex one, which we haven't tested and which can change fast with the wavelength. The mean index doesn't rise from 656 nm to 486, where it is 1.65 and 1.56, so it has no Abbe number.", "Sunlight (AM1.5G) offers 19.9 mA/cm² above the band gap of 1.79 eV, of which a film 500 nm thick on a mirror, with no reflection at its front, absorbs 5.3. With only the radiative loss of a perfect absorber with that gap, a film's efficiency would be 7.1%. That is as uncertain as the absorption near the edge.", "The shift exceeds the gap that it corrects, so the strength of the absorption near the edge is uncertain. Where that absorption is strong, the index is uncertain too, even at long wavelengths. In a magnet one shift for all transitions is crude, and those within an ion's own shell, which colour many such crystals, are missing. Its magnetic order, with its orbitals, has less symmetry than the given structure, and so adds to any difference between polarisations. Domains, or warmth, would average that part out. If p, d or f levels of Re form a band edge, spin–orbit coupling mixes them, which can brighten a weak or forbidden transition, though not one that parity forbids, and can shrink the spread between polarisations.", "The order of its spins splits polarisations that the given structure makes alike, so the spread of the onsets is unsure, and the birefringence may owe something to that order.", "The remaining notes are on the crystal's structure and ground state.", "The magnetic order is undecided, since the lowest states are too close to rank with confidence.", "A distortion to a lower symmetry strains the crystal by up to 2.2% and shifts atoms by up to 0.03 Å, which is averaged out in the structure that is given.", "Without a U, the gap in r²SCAN of a compound with moments on an open d shell can be several times too narrow."]}, "run_times": {"this_property": ["HSE06 single point with band energies (8 atoms, 75 k-points, bands at 5 k-points, spin-polarised): 15 s on 16 vCPUs (AMD EPYC).", "r²SCAN single point with independent-particle optics (8 atoms, 360 k-points, 180-point k-mesh for the optics, 65 bands, k·p interpolation between the k-points, spin-polarised): 28 s on 16 vCPUs (Intel Xeon).", "r²SCAN single point with independent-particle optics (8 atoms, 360 k-points, 1 k-point for the optics, 16 empty bands, spin-polarised): 34 s on 16 vCPUs (Intel Xeon).", "Together these used 21 vCPU-minutes."]}}